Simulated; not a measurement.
{"formula": "Ga2S3", "space_group": "I4_1md", "property": "second-order optical susceptibility", "method": {"name": "r²SCAN perturbation theory to third order, for the electrons at low frequency with the ions held, on the structure from r²SCAN+rVV10", "program": "The DFT code, with our own scripts for the figures over directions", "known_error": "In our tests on 17 crystals with gaps over 1.5 eV in r²SCAN, a main entry was typically 15% from the one measured with infrared light and at worst 3 times it, in NaNO₂, and small entries were far rougher."}, "notes": ["The response has local fields but no excitons, and keeps r²SCAN's own gap, which is about 3.1 eV on its k-mesh, though a mesh can miss the band edges.", "d is half of χ⁽²⁾, in Voigt's notation with x, y and z along a, b and c. Symmetry, and Kleinman's at low frequency, gives the entries that aren't listed, and all change sign in the inverted crystal.", "A powder's d is Kurtz and Perry's root mean square over orientations, which ignores phase matching. The largest d is a size, without its sign.", "Miller's ratio is the powder's d over the cube of the mean linear susceptibility.", "The remaining notes are on the crystal's structure and ground state.", "The gap in r²SCAN+rVV10 is typically 20 to 30% too narrow, by our tests."], "caution": "The crystal's structure or ground state is in some doubt; see the notes after the results.", "structure": {"cell": {"a": 6.737, "c": 10.522}, "sites": [["Ga", "8b", 0, 0.2333, 0], ["S", "4a", 0, 0, 0.6258], ["S", "8b", 0, 0.2493, 0.2165]], "relaxed_in": "r²SCAN+rVV10", "starting_structure": "a calculated one from the Alexandria database"}, "values": {"powder_d_pm_per_V": 2.91, "largest_d_with_pump_and_harmonic_polarised_alike_pm_per_V": 6.57, "light_polarised_for_that_d": "along c", "d_pm_per_V": {"d33": 6.57, "d31": -2.02}, "refractive_indices_for_light_polarised": {"across c": 2.18, "along c": 2.135}, "miller_ratio_pm_per_V": 0.058}, "ground_state": {"method": "r²SCAN+rVV10", "program": "dft", "energy_above_hull_meV_per_atom": 31, "magnetic_order": "none"}, "notes_on_the_results": {"notes": ["The remaining notes are on the crystal's structure and ground state.", "The crystal lies 31 meV per atom above another structure of this formula, a measured one (COD 8101056) in space group Cc."]}, "run_times": {"this_property": ["r²SCAN DFPT Raman tensors and χ⁽²⁾ with their ground state (10 atoms, 3×3×3 k-mesh, 5×5×5 k-mesh for the density and further k-points of its own for the field's response): 99 s on 16 vCPUs (AMD EPYC)."]}}